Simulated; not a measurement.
{"what": "The passage of one Sn atom through monolayer 1H-WSe₂ with one Se vacancy in the upper face.", "series": ["Metals through monolayer 1H-WSe₂ with one Se vacancy in the upper face (the metal changes)", "Sn through openings in monolayer 1H-WSe₂ (the opening changes)", "Sn through sheets with one chalcogen vacancy in the upper face (the sheet changes)"], "method": "Plane-wave PAW DFT in our DFT code, with a smooth cutoff about 450 eV, Gaussian smearing of 0.01 eV, a dipole correction and a search for lower electronic states at each minimum and top. Structures, and every value that names no other method, are from r²SCAN+rVV10 on Γ alone, at its own lattice constant. The values of HSE06+rVV10, rev-vdW-DF2, RPBE are single points at those structures, and not their own minima or saddles. HSE06's rVV10 has our DFT code's own fitted damping. RPBE has no dispersion. Each value under energies includes the change that r²SCAN+rVV10 gave on a Γ-centred 3×3 k-mesh. The periodic cell is neutral, with one guest, and the sheet free-standing, with no substrate, metal film or field. Energies are static, with no zero-point or thermal terms, and with collinear spin and no spin–orbit coupling.", "search": "The learned potential PET-MAD-S 1.6 proposed the structures: it dropped the atom on up to ten spots of each face (or of one, where they're alike) and put it at 16 random places in the sheet, all within 2.5 Å of the defect's middle, and relaxed 9 ways through, of which 3 had their minima relaxed in DFT. The minima and tops given here were then relaxed in r²SCAN+rVV10, with every atom free and the cell fixed, the tops by a climbing elastic band. The atom was also dropped into the widest channel in r²SCAN+rVV10 itself. The path is the lowest over all those hops, which may be joined through copies by symmetry. Hops that looked far lower than the highest weren't climbed. No path was tried on which the atom stays behind in place of one of the sheet's, so a lower route may exist.", "lab_check": "The barriers are unchecked, as we found no measured one for a metal's passage through a known opening. Against related measurements, mostly on supported sheets or bulk crystals, r²SCAN+rVV10 missed two of our marks. Taking a top under the free atom's energy plus 0.3 eV as passable, it gave 4 of 5 reported outcomes (3 of them inferred with DFT's help), but not the only one that was blocked, Au at bilayer silica. For K on graphene it gave a binding 46% (0.46 eV) stronger, and a height just over 7% lower, than those on graphite, against marks of 25% and 7%. It met our marks on 6 bond lengths in graphene's holes (1.2% off on average; 4 are EXAFS fits of N-doped carbon powders) and on adatoms' sites and magnetism (5 of 6 right, but not Co's site).", "known_errors": "The search can miss a lower path or minimum. A second one, with other random starts and twice the effort, moved 5 of 58 random cases' barriers by over 0.1 eV: one down by 0.4 eV (53%), and four up by 8 to 14%. Another learned potential led DFT to a barrier over 0.1 eV lower in 2 of 27 (by 4 to 5%), and to such a deeper minimum in 1 of 28 (by 7% of its binding). Cells about twice as large moved 10 barriers by 0.05 eV on average (1.5% of their mean, but 45% of the smallest), and their binding energies by up to 7%, though the cases that depend most on the k-mesh weren't among them. In 4 cases VASP, on the same structures, differed by up to 0.02 eV in the barrier (at most 8%) and up to 0.13 eV in the binding energy (29% of that one).", "definitions": "A minimum counts if the guest has pulled none of the sheet's atoms from its place and lies within 3.3 Å of the defect's axis, or else only where no other was found. A landing is the lowest such one that an atom dropped from that side relaxed into, which can lie within the sheet, or at which the proposed paths stopped at over 2.2 Å from the middle on that side, if the way from there has the same top. A barrier is the path's top over that landing, so it leaves out the energy to get away again afterwards. The binding energy is the free atom's and the empty sheet's, less that of the deepest minimum that counts, which needn't lie on the path. A height is over the sheet's middle plane, as that lies about the atom. The solid metal is β-Sn.", "empty_sheet": {"cell": "W27Se53", "unstrained_lattice_constant_A": 3.299, "faces_are_alike": false, "widest_straight_channel_radius_to_the_nuclei_A": 1.81, "cell_moment_muB": {"r²SCAN+rVV10": 0.0, "HSE06+rVV10": 0.0, "rev-vdW-DF2": 0.0, "RPBE": 0.0}, "highest_filled_and_lowest_empty_level_from_the_upper_vacuum_eV": {"r²SCAN+rVV10": [-5.37, -4.03], "HSE06+rVV10": [-5.6, -3.85]}, "about": "This is the lowest form that was found from starts near the plain cut. One whose atoms have hopped to other sites could be lower.", "largest_move_as_the_opening_relaxed_A": 0.21}, "free_atom_moment_muB": {"r²SCAN+rVV10": 2.0, "HSE06+rVV10": 2.0, "rev-vdW-DF2": 2.0, "RPBE": 2.0}, "outcome": "In r²SCAN+rVV10 the cell's moment is 2 μB at the upper landing and 0 at the top, so the barrier assumes that the spin changes freely on the way.", "energies": {"barrier_from_above_eV": {"r²SCAN+rVV10": 6.36, "HSE06+rVV10": 6.39, "rev-vdW-DF2": 6.24, "RPBE": 6.29}, "barrier_from_below_eV": {"r²SCAN+rVV10": 4.12, "HSE06+rVV10": 3.81, "rev-vdW-DF2": 4.14, "RPBE": 4.53}, "binding_energy_eV": {"r²SCAN+rVV10": 3.22, "HSE06+rVV10": 3.55, "rev-vdW-DF2": 3.08, "RPBE": 2.24}, "top_over_the_free_atom_eV": {"r²SCAN+rVV10": 3.14, "HSE06+rVV10": 2.84, "rev-vdW-DF2": 3.16, "RPBE": 4.05}, "deepest_minimum_over_the_solid_metal_eV": {"r²SCAN+rVV10": 0.17}, "top_over_the_solid_metal_eV": {"r²SCAN+rVV10": 6.53}, "deepest_minimum_over_an_adatom_on_the_perfect_sheet_eV": {"r²SCAN+rVV10": -2.24, "HSE06+rVV10": -2.57, "rev-vdW-DF2": -2.11, "RPBE": -1.78}, "top_over_an_adatom_on_the_perfect_sheet_eV": {"r²SCAN+rVV10": 4.12, "HSE06+rVV10": 3.82, "rev-vdW-DF2": 4.13, "RPBE": 4.51}}, "agreement": {"barrier_from_above": "The 4 functionals span 0.15 eV (2% of r²SCAN+rVV10's value), and agree on the sign.", "binding_energy": "The 4 functionals span 1.31 eV (41% of r²SCAN+rVV10's value), and agree on the sign.", "top_over_the_free_atom": "The 4 functionals span 1.21 eV (39% of r²SCAN+rVV10's value), and agree on the sign."}, "rates": {"about": "log₁₀ of the passages a second of an atom at the upper landing, by Arrhenius's law with an assumed, and not calculated, attempt frequency of 10¹³ per second. It leaves out getting away on the far side, and the atom's leaving by easier ways.", "at_100_C": {"r²SCAN+rVV10": -72.9, "HSE06+rVV10": -73.3, "rev-vdW-DF2": -71.3, "RPBE": -72.0, "spread_in_decades": 2.0}, "at_400_C": {"r²SCAN+rVV10": -34.6, "HSE06+rVV10": -34.8, "rev-vdW-DF2": -33.7, "RPBE": -34.1, "spread_in_decades": 1.1}}, "landing_from_above": {"height_A": 2.31, "nearest_neighbours_A": {"W": [2.96, 2.96, 2.96]}, "guest_hirshfeld_moment_muB": 0.32, "guest_bader_charge_e": 0.36, "largest_move_of_a_sheet_atom_A": 0.14, "cell_moment_muB": {"r²SCAN+rVV10": 2.0, "HSE06+rVV10": 2.0, "rev-vdW-DF2": 2.0, "RPBE": 2.0}, "highest_filled_and_lowest_empty_level_from_the_upper_vacuum_eV": {"r²SCAN+rVV10": [-5.11, -4.53], "HSE06+rVV10": [-5.35, -4.39]}}, "landing_from_below": {"height_A": -4.4, "nearest_neighbours_A": {"Se": [2.69]}, "guest_hirshfeld_moment_muB": 1.44, "guest_bader_charge_e": 0.19, "largest_move_of_a_sheet_atom_A": 0.05, "cell_moment_muB": {"r²SCAN+rVV10": 2.0, "HSE06+rVV10": 2.0, "rev-vdW-DF2": 2.0, "RPBE": 2.0}, "highest_filled_and_lowest_empty_level_from_the_upper_vacuum_eV": {"r²SCAN+rVV10": [-4.59, -4.04], "HSE06+rVV10": [-4.72, -3.88]}}, "top_of_the_path": {"height_A": -1.02, "nearest_neighbours_A": {"Se": [2.38], "W": [2.44, 2.68, 2.73]}, "guest_hirshfeld_moment_muB": 0.02, "guest_bader_charge_e": 0.51, "sheet_bonds_opened": ["Se–W from 2.50 to 4.80 Å"], "largest_move_of_a_sheet_atom_A": 1.4, "cell_moment_muB": {"r²SCAN+rVV10": 0.0, "HSE06+rVV10": 0.0, "rev-vdW-DF2": 0.0, "RPBE": 0.0}, "highest_filled_and_lowest_empty_level_from_the_upper_vacuum_eV": {"r²SCAN+rVV10": [-4.96, -4.49], "HSE06+rVV10": [-5.21, -4.39]}, "energy_of_bending_the_sheet_alone_eV": 7.04}, "path": {"about": "From above to below, in r²SCAN+rVV10, without the finer mesh. Energies count from the landing from above, and the images' include the smearing's entropy.", "steps": [{"minimum_eV": 0.0, "height_A": 2.31, "nearest_neighbours_A": {"W": [2.96, 2.96, 2.96]}}, {"hop": "climbed", "top_eV": 6.34, "images_height_A": [2.31, 1.12, -1.02, -3.09, -2.83, -3.46, -4.6, -3.92, -4.3], "images_eV": [0.0, 3.47, 6.34, 3.92, 3.32, 3.08, 3.07, 3.45, 2.21], "images_cell_moment_muB": [2.0, 0.0, 0.0, 0.0, 0.0, 0.0, 0.0, 0.0, 2.0], "its_dips_relaxed": [{"minimum_eV": 3.05, "height_A": -4.63, "nearest_neighbours_A": {"Se": [2.35]}}]}, {"minimum_eV": 2.21, "height_A": -4.3, "nearest_neighbours_A": {"Se": [2.68]}}, {"hop": "not climbed, as it looked far lower than the highest"}, {"minimum_eV": 2.26, "height_A": -4.4, "nearest_neighbours_A": {"Se": [2.69]}}], "crosses_this_far_from_the_axis_A": 0.7, "higher_paths_tops_eV": [6.36, 6.61]}, "structures": {"about": "Cartesian positions in Å, from r²SCAN+rVV10, of the guest and of 24 of the sheet's atoms about its way.", "cell": [[14.846, 8.572, 0.0], [-14.846, 8.572, 0.0], [0.0, 0.0, 17.0]], "empty": ["W 3.27 -1.89 -0.04", "W 1.53 0.88 -0.10", "Se 3.18 0.00 1.62", "Se 3.28 0.02 -1.70", "W -1.53 0.88 -0.10", "Se 0.00 0.00 -1.87", "W -3.29 3.78 0.00", "Se -1.59 2.75 1.62", "Se -1.66 2.83 -1.70", "W 0.00 3.77 -0.04", "Se 1.59 2.75 1.62", "Se 1.66 2.83 -1.70", "W 3.29 3.78 0.00", "W -1.63 -4.74 0.00", "W -3.27 -1.89 -0.04", "Se -1.59 -2.75 1.62", "Se -1.62 -2.85 -1.70", "W 1.63 -4.74 0.00", "W 0.00 -1.77 -0.10", "Se 1.59 -2.75 1.62", "Se 1.62 -2.85 -1.70", "W -4.92 0.96 0.00", "Se -3.18 0.00 1.62", "Se -3.28 0.02 -1.70"], "landing_from_above": ["Sn 0.00 0.00 2.25", "W 3.28 -1.89 -0.01", "W 1.61 0.93 -0.05", "Se 3.25 0.00 1.65", "Se 3.30 0.00 -1.69", "W -1.61 0.93 -0.05", "Se 0.00 0.00 -1.74", "W -3.29 3.80 0.00", "Se -1.63 2.82 1.65", "Se -1.65 2.86 -1.69", "W 0.00 3.79 -0.01", "Se 1.63 2.82 1.65", "Se 1.65 2.86 -1.69", "W 3.29 3.80 0.00", "W -1.65 -4.75 0.00", "W -3.28 -1.89 -0.01", "Se -1.63 -2.82 1.65", "Se -1.65 -2.86 -1.69", "W 1.65 -4.75 0.00", "W 0.00 -1.86 -0.05", "Se 1.63 -2.82 1.65", "Se 1.65 -2.86 -1.69", "W -4.94 0.95 0.00", "Se -3.25 0.00 1.65", "Se -3.30 0.00 -1.69"], "landing_from_below": ["Sn -0.03 0.01 -4.52", "W 3.26 -1.88 -0.03", "W 1.56 0.90 -0.09", "Se 3.19 0.00 1.63", "Se 3.29 0.02 -1.70", "W -1.56 0.90 -0.09", "Se 0.00 0.00 -1.82", "W -3.29 3.79 0.00", "Se -1.60 2.76 1.63", "Se -1.66 2.83 -1.70", "W 0.00 3.76 -0.03", "Se 1.60 2.76 1.63", "Se 1.66 2.83 -1.70", "W 3.29 3.79 0.00", "W -1.64 -4.74 0.00", "W -3.26 -1.88 -0.03", "Se -1.59 -2.76 1.63", "Se -1.62 -2.86 -1.70", "W 1.64 -4.74 0.00", "W 0.00 -1.80 -0.09", "Se 1.59 -2.76 1.63", "Se 1.62 -2.86 -1.70", "W -4.92 0.95 0.00", "Se -3.19 0.00 1.63", "Se -3.29 0.02 -1.70"], "top_of_the_path": ["Sn -0.68 0.30 -1.24", "W 3.46 -2.00 -0.20", "W 1.92 0.60 -0.45", "Se 3.29 -0.12 1.49", "Se 3.72 -0.11 -1.92", "W -2.36 1.36 0.18", "Se 0.89 -0.49 -2.84", "W -3.37 3.99 0.12", "Se -1.71 3.02 1.86", "Se -1.88 3.09 -1.67", "W -0.15 3.78 -0.01", "Se 1.50 2.45 1.40", "Se 1.57 2.79 -1.76", "W 3.21 3.72 -0.04", "W -1.61 -4.63 -0.04", "W -3.37 -1.75 -0.01", "Se -1.37 -2.51 1.38", "Se -1.63 -2.74 -1.77", "W 1.73 -4.82 -0.05", "W 0.48 -1.99 -0.45", "Se 1.76 -2.80 1.49", "Se 1.97 -3.18 -1.94", "W -5.15 0.93 0.12", "Se -3.49 -0.04 1.87", "Se -3.65 0.09 -1.68"]}, "run_times": ["relaxation with r²SCAN+rVV10 in our DFT code (3 atoms): 8 s on 8 vCPUs (AMD EPYC).", "starting structures, relaxed by the learned potential PET-MAD-S 1.6 (80 atoms): 46 s on 4 vCPUs (AMD EPYC).", "r²SCAN+rVV10 relaxations in our DFT code, with searches for lower electronic states, 22 runs (80 to 81 atoms): 137 to 779 s each on 16 vCPUs (AMD EPYC, Intel Xeon).", "a search for resting places and paths, by the learned potential PET-MAD-S 1.6 (81 atoms): 832 s on 8 vCPUs (Intel Xeon).", "r²SCAN+rVV10 climbing elastic band in our DFT code, with a search for lower electronic states at its top, 4 runs (81 atoms): 1,530 to 7,679 s each on 16 vCPUs (AMD EPYC, AMD EPYC 9755).", "single points in our DFT code, with searches for lower electronic states, by r²SCAN+rVV10, rev-vdW-DF2, RPBE, 5 runs (1 to 81 atoms): 136 to 2,611 s each on 16 vCPUs (AMD EPYC, Intel Xeon).", "HSE06+rVV10 single point in our DFT code, started from r²SCAN+rVV10's, with searches for lower electronic states, 3 runs (81 atoms): 1,242 to 1,745 s each on 16 vCPUs (AMD EPYC).", "single points in our DFT code, with searches for lower electronic states, by r²SCAN+rVV10 (80 atoms): 961 s on 16 vCPUs (Intel Xeon).", "HSE06+rVV10 single point in our DFT code, started from r²SCAN+rVV10's, with searches for lower electronic states (1 atoms): 23 s on one H200.", "HSE06+rVV10 single point in our DFT code, started from r²SCAN+rVV10's, with searches for lower electronic states (80 atoms): 42 s on one H100.", "r²SCAN+rVV10 relaxation of the solid metal in our DFT code (2 atoms): 20 s on 8 vCPUs (AMD EPYC)."]}